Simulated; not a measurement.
{"formula": "Fe(OH)Cl", "space_group": "P2_1/c", "property": "band gap", "method": {"name": "HSE06, without phonons or spin–orbit coupling", "program": "dft", "known_error": "In our tests on 44 magnetic insulators of 3d metals, HSE06 missed the measured gap, mostly an edge of absorption, by 0.7 eV on average, and was usually too wide."}, "notes": ["Whether the gap is direct is judged in the zone of the magnetic cell, which is twice as large as the crystal's primitive cell and folds its bands.", "Excitations within a partly filled d shell can absorb light far below this gap.", "The remaining notes are on the crystal's structure and ground state.", "r²SCAN+U+rVV10 can choose the wrong magnetic order, or give one to a crystal that really has none."], "structure": {"cell": {"a": 5.971, "b": 6.638, "c": 5.911, "beta": 109.81}, "sites": [["Fe", "4e", 0.0116, 0.1302, 0.2343], ["O", "4e", 0.146, 0.6349, 0.654], ["H", "4e", 0.3192, 0.6388, 0.7119], ["Cl", "4e", 0.2877, 0.1029, 0.673]], "relaxed_in": "r²SCAN+U+rVV10 (U = 2.5 eV on Fe)", "starting_structure": "a guess, made by putting other elements into another crystal's structure, and relaxing or resizing it with learned potentials"}, "values": {"band_gap_eV": 3.99, "gap_type": "indirect", "least_direct_gap_eV": 4.04, "sizes_of_the_largest_moments_within_atomic_spheres_μB": {"Fe": 3.42}}, "ground_state": {"method": "r²SCAN+U+rVV10", "program": "dft", "energy_above_hull_meV_per_atom": 0, "band_gap_eV": 3.42, "magnetic_order": "antiferromagnetic"}, "run_times": {"this_property": ["HSE06 single point with band energies (32 atoms, 18 k-points, bands at 7 k-points, spin-polarised): 2.1 min on 16 vCPUs (Intel Xeon)."]}}